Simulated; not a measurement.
{"formula": "Hf2ZrB6", "space_group": "P6/mmm", "property": "relaxed structure and formation energy", "method": {"name": "r²SCAN", "program": "dft", "known_error": "On alloys and other crystals with few anions or none in our tests, it missed measured formation enthalpies by 0.05 eV per atom and volumes by 1.5% on average. Its competing phases and elements may have used one too. Put on one zero, their energies agreed within 0.13 meV per atom in nine of ten, but about one magnetic run in fifty ended in another state."}, "notes": ["A learned potential took the relaxation's first steps, and DFT finished it. No distortion of lower symmetry was looked for, except any that an order of spins or orbitals brings, so the crystal may be unstable against one.", "The values with spin–orbit coupling rest on a further run, with no atom moved. All the others leave it out.", "The hull is built from a list of measured and predicted phases of these elements, in the same method. Most of those were relaxed by a learned potential and then loosely by DFT, which in a few left the potential's cell as it was.", "In our tests the cohesive energies of 22 transition metals missed by 0.4 eV per atom on average, and a compound carries its elements' errors in proportion.", "The states at the Fermi level are averaged over about 0.1 eV.", "A label such as B1 counts that element's sites, in the structure's order.", "The formation energy is relative to hcp Hf, ω-Zr (lower in r²SCAN than its usual form) and α-rhombohedral B."], "values": {"formation_energy_eV_per_atom": -1.068, "energy_above_hull_meV_per_atom": 0, "cohesive_energy_eV_per_atom": 7.24, "band_gap_eV": 0.0, "states_at_fermi_level_per_eV_per_atom": 0.09, "unenhanced_sommerfeld_coefficient_mJ_per_K2_per_mol_of_atoms": 0.21, "density_g_per_cm3": 9.45, "volume_Å3_per_atom": 10.01, "magnetic_order": "none", "formation_energy_with_spin_orbit_eV_per_atom": -1.068, "band_gap_with_spin_orbit_eV": 0.0, "states_at_fermi_level_with_spin_orbit_per_eV_per_atom": 0.09, "dimensions_of_bonding": 3, "is_polar": false, "nearest_neighbours_Å": {"B–B": 1.82, "Hf–B": 2.51, "Zr–B": 2.55}, "neighbours": {"Hf": "12 B at 2.51 Å, 7 Hf (6 at 3.15 and 1 at 3.47 Å) and 1 Zr at 3.52 Å", "Zr": "12 B at 2.55 Å, 6 Zr at 3.15 Å and 2 Hf at 3.52 Å", "B1": "3 B at 1.82 Å and 6 Hf at 2.51 Å", "B2": "3 B at 1.82 Å, 3 Hf at 2.51 Å and 3 Zr at 2.55 Å"}, "lowest_mixture_of_other_formulas": [{"formula": "HfB2", "space_group": "P6/mmm", "share_of_atoms": 0.667, "formation_energy_eV_per_atom": -1.07, "structure_is_from": "the Materials Project"}, {"formula": "ZrB2", "space_group": "P6/mmm", "share_of_atoms": 0.333, "formation_energy_eV_per_atom": -1.063, "structure_is_from": "the Materials Project"}], "energy_above_that_mixture_meV_per_atom": -1}, "structure": {"cell": {"a": 3.147, "c": 10.51}, "sites": [["Hf", "2e", 0, 0, 0.3348], ["Zr", "1a", 0, 0, 0], ["B", "2d", "1/3", "2/3", 0.5], ["B", "4h", "1/3", "2/3", 0.17]], "relaxed_in": "r²SCAN", "before_relaxation": {"source": "a calculated one, made by putting other elements into a structure from the Materials Project or the Crystallography Open Database and relaxing it with the learned potential PET-OMat", "space_group": "P6/mmm", "cell": {"a": 3.154, "c": 10.513}, "sites": [["Hf", "2e", 0, 0, 0.3341], ["Zr", "1a", 0, 0, 0], ["B", "2d", "1/3", "2/3", 0.5], ["B", "4h", "1/3", "2/3", 0.1694]]}}, "notes_on_the_results": {"notes": ["No lower state came from starting with parallel spins.", "Its electrons could fill whole bands, but these overlap the next by at least 1.21 eV."]}, "run_times": {"relaxation_and_ground_state": ["The learned potential PET-MAD, first guess at the structure, which DFT may not use (9 atoms): 16 s on 4 vCPUs (AMD EPYC).", "r²SCAN single point, 5 runs (9 atoms): from 8 s (484 k-points, light settings) to 14 s (484 k-points, spin-polarised, light settings) on 4 vCPUs (AMD EPYC), summing to 51 s.", "r²SCAN relaxation (9 atoms, 576 k-points, 6 steps): 22 s on 4 vCPUs (AMD EPYC).", "r²SCAN relaxation (9 atoms, 1,280 k-points, 4 steps): 8 s on 16 vCPUs (AMD EPYC).", "r²SCAN single point with band energies (9 atoms, 588 k-points, bands at 212 k-points): 19 s on 4 vCPUs (AMD EPYC).", "r²SCAN single point with density of states (9 atoms, 243 k-points, 1,944-point k-mesh for the density of states): 14 s on 4 vCPUs (AMD EPYC).", "r²SCAN+SOC single point with density of states (9 atoms, 243 k-points, 1,944-point k-mesh for the density of states): 12 s on 16 vCPUs (AMD EPYC).", "Together these used 13 vCPU-minutes."]}}